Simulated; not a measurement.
{"formula": "Ba5Nb4O15", "space_group": "P-3m1", "property": "barrier to an ion's migration", "of": {"ion": "Ba", "charge": 2, "mechanism": "vacancy", "path": "the easiest that leads in all three directions"}, "method": {"name": "r²SCAN in a supercell, on paths from nudged elastic bands in the learned potential PET-MAD", "program": "The DFT code, with UPET 0.3.1 and ASE 3.30 for the paths", "known_error": "For doubly charged ions in crystals without moments we have compared only four barriers with measurements, which plain r²SCAN missed by 0.1 to 0.3 eV, three of them too low; the highest of those barriers is about 2.7 eV."}, "notes": ["The barrier is the least energy, above the lowest form of one isolated vacancy, at which the hops that were found join into one network in three directions. The energy to make the vacancy, its binding to other defects, and zero-point motion are left out.", "The supercell has 72 atoms and repeats every 10.1 Å, with the crystal's lattice held. The vacancy is made by removing Ba²⁺, against a uniform background charge, so no polaron goes with it.", "The potential's own values and the size corrections come from structures that the learned potential PET-MAD relaxed and DFT didn't. The potential was trained on r²SCAN, and has no notion of charge.", "Each energy has its own size correction, for the strain between the defect and its periodic copies, which the potential finds in a cell of 216 atoms. By a sum over point charges, the charge's interaction with its copies makes the barrier too high by about 0.8 eV divided by the static permittivity, which wasn't calculated.", "An element's sites are numbered in the order in which the structure lists them.", "Fixed settings of the search for hops, unless a run says otherwise: BFGS relaxes the defect's forms to 0.015 eV/Å or for 150 steps, whichever comes first. A band starts with 5 to 9 images between its ends, and has springs of 1 eV/Å² and the improved tangent. FIRE moves it to 0.3 eV/Å or for 25 steps, and then, with its top image climbing and looser limits for the others, to 0.04 eV/Å or for 80 steps. A band that passes a resting place is split there. A top image that hasn't settled is then moved on its own, by BFGS. A hop is given up if its ends relax to other places, if over 0.12 eV/Å is left on its top image, or if an atom jumps over 2.2 Å between images. In a larger cell BFGS relaxes each form and saddle to 0.01 eV/Å or for 110 steps, with a saddle kept from moving along its band. Any band still running 120 minutes into the search is stopped, and so is any relaxation at 180 minutes.", "Fixed settings of DFT's correction of a hop: it takes up to 10 quasi-Newton steps, which start from the potential's force constants and move no atom over 0.2 Å. They end once the next is predicted to change the energy by under 0.02 eV, or 0.06 after the last that is allowed, and that change is added. A saddle whose first forces reach 0.15 eV/Å (rms) is also tested by a step off it, if any step is left.", "The remaining notes are on the crystal's structure and ground state.", "In a wide-gap oxide of Ti, V, Nb, Ta, Mo or W, the gap in r²SCAN is typically 0 to 15% below the measured edge of absorption, by our tests."], "caution": "Some of these results are doubtful; see the notes after them.", "values": {"barrier_in_all_three_directions_eV": 4.55, "hops_calculated_in_DFT": [{"between": "Ba3 and Ba2", "length_Å": 4.25, "saddle_above_the_lowest_form_eV": 3.72}, {"between": "Ba1 and Ba2", "length_Å": 4.16, "saddle_above_the_lowest_form_eV": 4.55}], "energy_above_the_lowest_form_eV": {"Ba3": 0.0, "Ba1": 0.04}, "neighbours_of_the_moving_ion": {"at_the_limiting_saddle": "4 O at 2.43 to 2.49 Å, 2 more O at 2.96 to 3.06 Å and 4 Nb at 3.12 to 3.37 Å", "nearest_other_atom_there": "O at 3.60 Å", "nearest_O_there_had_they_not_moved": "1.79 to 2.32 Å", "nearest_O_when_it_is_on_its_lattice_site": "12 at 2.72 to 2.98 Å"}, "size_correction_in_the_barrier_eV": -0.15, "by_the_learned_potential_alone": {"barrier_in_all_three_directions_eV": 4.51, "energies_along_the_limiting_hop_without_size_correction_eV": [0.12, 0.38, 1.69, 3.65, 4.65, 3.91, 2.43, 0.89, 0.27], "limiting_hop_bows_by_Å": 0.4}}, "structure": {"cell": {"a": 5.812, "c": 11.82}, "sites": [["Ba", "1a", 0, 0, 0], ["Ba", "2d", "1/3", "2/3", 0.2084], ["Ba", "2d", "1/3", "2/3", 0.5708], ["Nb", "2c", 0, 0, 0.3169], ["Nb", "2d", "1/3", "2/3", 0.8949], ["O", "3e", 0.5, 0, 0], ["O", "6i", 0.1634, 0.8366, 0.387], ["O", "6i", 0.1697, 0.8303, 0.8082]], "relaxed_in": "r²SCAN", "starting_structure": "a measured one from the Crystallography Open Database"}, "ground_state": {"method": "r²SCAN", "program": "dft", "energy_above_hull_meV_per_atom": 0, "magnetic_order": "none"}, "notes_on_the_results": {"notes": ["As the potential relaxes it, without DFT, the vacancy is lowest at Ba3. It is 0.01 eV higher at Ba1 and 0.24 eV higher at Ba2.", "For the lowest vacancy and the other form, DFT's energy is that of a structure which the potential relaxed and DFT didn't, since DFT's forces on it were already small. The path also needs 1 other kind of hop, with a lower saddle, which this calculation left to the potential.", "On the potential's vacancy and saddle, r²SCAN found forces of 0.09 eV/Å (rms). Relaxing the saddle in r²SCAN moved atoms by up to 0.07 Å. That took 1 step for the saddle.", "The easiest path, which crosses the crystal in the ab plane, takes 1.13 eV, by a calculation that rests partly on structures which only the potential relaxed.", "The potential's own barrier is rough, as any over 3 eV is, since a potential learns few cells that are so squeezed.", "In the supercell the potential has 1.12 eV for the saddle that limits its own easiest path, and on the same structures, with no atom moved, a second potential, PET-OMat, has 1.46 eV.", "The search follows a limited number of forms and hops, and can miss a lower path. Of 9 candidate hops, 4 were followed to a saddle."]}, "run_times": {"this_property": ["The learned potential PET-MAD, relaxations and nudged elastic bands for a vacancy's hops (71 atoms, at least 4 paths, minima and saddles relaxed again with 215 atoms): 6.6 min on 16 vCPUs (AMD EPYC).", "The learned potential PET-MAD, finite-difference Hessian to precondition DFT's steps, 4 runs (71 atoms): 62 to 75 s each on 4 vCPUs (AMD EPYC), summing to 4.6 min.", "r²SCAN single point, 6 runs (71 atoms, 1 k-point, charged cell): 17 to 20 s each on 4 vCPUs (AMD EPYC), summing to 1.8 min.", "Together these used 2.2 vCPU-hours."]}}